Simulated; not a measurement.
{"formula": "NaBa2LaS4", "space_group": "P2/m", "property": "effective masses", "method": {"name": "r²SCAN+rVV10 without spin–orbit coupling or phonons, as the bare bands' conductivity masses, averaged over each edge's carriers at 300 K", "program": "The DFT code and BoltzTraP2 26.3.1", "known_error": "In our tests against HSE06 with spin–orbit coupling, r²SCAN's mean masses were 8% off for the electrons of 12 semiconductors and 13% off for the holes of nine, which were mostly too light."}, "notes": ["A carrier's mass is the harmonic mean over directions.", "The distance to the next band is the least at one k-point, among the states within 0.1 eV of the edge.", "Coordinates of k are in the reciprocal axes of the conventional cell.", "The remaining notes are on the crystal's structure and ground state.", "The gap in r²SCAN+rVV10 is typically 20 to 30% too narrow, by our tests."], "values": {"electron_mass_mₑ": 0.51, "electron_masses_by_direction_mₑ": {"along [101]": 0.36, "along b": 0.37, "along [10−1]": 2.8}, "electron_density_of_states_mass_mₑ": 0.7, "effective_density_of_conduction_states_at_300_K_per_cm3": 1.5e+19, "conduction_bottom_at": "Γ", "distance_to_the_next_conduction_band_eV": 1.66, "hole_mass_mₑ": 1.6, "hole_masses_by_direction_mₑ": {"along [101]": 1.1, "along b": 1.3, "along [10−1]": 5.7}, "hole_density_of_states_mass_mₑ": 3.9, "effective_density_of_valence_states_at_300_K_per_cm3": 2e+20, "valence_top_at": "near k = (0, 0.14, 0)", "distance_to_the_next_valence_band_eV": 0.0}, "structure": {"cell": {"a": 7.427, "b": 4.364, "c": 7.501, "beta": 108.83}, "sites": [["Na", "1a", 0, 0, 0], ["Ba", "1f", 0, 0.5, 0.5], ["Ba", "1g", 0.5, 0, 0.5], ["La", "1e", 0.5, 0.5, 0], ["S", "2m", 0.2631, 0, 0.774], ["S", "2n", 0.2572, 0.5, 0.233]], "relaxed_in": "r²SCAN+rVV10", "starting_structure": "a calculated one from the Alexandria database"}, "ground_state": {"method": "r²SCAN+rVV10", "program": "dft", "energy_above_hull_meV_per_atom": 51, "magnetic_order": "none"}, "run_times": {"this_property": ["r²SCAN+rVV10 single point with band energies, 5 runs (8 atoms, 48 k-points): from 4 s (bands at 263 k-points) to 14 s (bands at 320 k-points) on 16 vCPUs, summing to 43 s.", "BoltzTraP2, band interpolation and Boltzmann transport (8 atoms, 5 bands, 593 irreducible k-points): 5 s on 4 vCPUs (AMD EPYC).", "Together these used 12 vCPU-minutes."]}}